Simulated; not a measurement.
{"subject": "Segregation of P to the coincidence interface of Cu(111) with Al-terminated α-Al2O3(0001)", "series": ["Guests at the coincidence interface of Cu(111) with Al-terminated α-Al2O3(0001), in which the guest changes", "P at the interfaces of Cu (fcc), in which the other material or the faces that meet changes"], "method": "Plane-wave PAW r²SCAN, at a cutoff of 540 eV, with no spin–orbit coupling, zero-point energy or entropy. The periodic cell has 175 sites and one guest for every 0.72 nm² of the interface, 9.1 Å from its images. Its size is fixed, and its second interface, whose atoms are held, is 15.0 Å away across the Cu. The learned potential PET-MAD proposed forms at the interface from 64 starts. r²SCAN relaxed 7 of those forms, mostly the likeliest to be lowest. The perfect crystal, in a cell of 108 sites, was searched likewise. The starts had the guest both on sites and in holes, and an atom that it replaces goes to the perfect crystal. A guest beside a vacancy wasn't tried, and a large one may lie lower there. Nor was it tried on the sites of the Al2O3 or inside that, where it may lie lower. Relaxations ran to 0.015 eV/Å, looser than the program's default, on 6 k-points with a Gaussian smearing of 0.25 eV. Each energy is a single point on 33 k-points, at a smearing of 0.15 eV, with a search for lower electronic states, extrapolated to no smearing. In those the program solves a few k-points and interpolates to the rest, which isn't its default, and the search's trials take a coarser mesh. The other cells' meshes are about as dense. The other methods are such single points on r²SCAN's lowest structures, scaled to their own volume of Cu: PBEsol (510 eV, lengths × 0.9964) and RPBE (510 eV, lengths × 1.0269). Neighbours are an element's atoms up to 1.25 times as far as its nearest. A segregation energy is a form's energy less that of the guest's lowest form in the perfect crystal, so a negative one means that the interface binds it. Whether the guest would dissolve or precipitate isn't tested.", "known_errors": "In our tests on 6 cases at interfaces, twice the area moved the lowest segregation energy by 0.04 eV on average (8% of the mean size, and at most 0.11 eV), and the change in the work of separation by 0.07 eV on average (8% of the mean size, and at most 0.18 eV). Harder searches on other potentials found a form over 0.05 eV lower, in the bulk or at the interface, in none of 20 random cases, and on the faces in 4 of 20. None of those tests had a compound wire or SiO2. ", "lab_check": "Too few measurements could be compared to pass or fail our segregation energies at interfaces. Against the only one, a loosely measured enthalpy at Al's interface with Al₂O₃, r²SCAN bound the guest too weakly, by 57% of the measured size.", "clean_interface": {"method": "r²SCAN", "surface_cells_of_wire_and_partner": [13, 4], "angle_between_their_shortest_lattice_vectors_deg": 13.9, "wire_strain_percent": 0, "partner_principal_strains_percent": [-4.2, -4.2], "wire_thickness_A": 15.0, "partner_thickness_A": 10.1, "wire_atoms_in_a_full_layer": 13, "wire_atoms_added_at_the_interface": 4, "wires_outer_layers": [{"atoms": 4, "spacing_from_the_partners_first_layer_A": 0.79}, {"atoms": 13, "spacing_from_the_partners_first_layer_A": 2.64}], "pairs_across_the_interface": {"Cu-Al": {"shortest_A": 2.63, "within_3.04_A": {"pairs_per_nm2": 30.6, "mean_A": 2.77}}, "Cu-O": {"shortest_A": 2.0, "within_2.38_A": {"pairs_per_nm2": 16.7, "mean_A": 2.08}}}, "work_of_parting_one_layer_within_the_wire_J_m2": 2.94, "found_by": "learned potentials' searches over translations and the number of the wire's atoms, with the lowest forms relaxed in r²SCAN. The orientation and termination were chosen, and the interface was kept sharp."}, "in_the_perfect_crystal": [{"form": "in place of Cu", "r²SCAN": {"site_without_the_guest": {"neighbours": "12 Cu at a mean 2.53 Å", "Voronoi_volume_A3": 11.4}, "guest_to_neighbours_A": {"Cu": [2.52, 2.52, 2.52, 2.52, 2.53, 2.53, 2.53, 2.53, 2.53, 2.53, 2.53, 2.53]}, "guest_Voronoi_volume_A3": 11.4, "largest_move_of_the_host_A": 0.03, "guest_Bader_charge_e": -0.57}}], "at_the_interface": [{"form": "in place of Cu, 1.7 Å from the plane", "such_places_per_nm2": 4.17, "r²SCAN": {"site_without_the_guest": {"neighbours": "10 Cu at a mean 2.48 Å", "Voronoi_volume_A3": 11.8}, "guest_to_neighbours_A": {"Cu": [2.16, 2.38, 2.38, 2.39, 2.41, 2.44, 2.46, 2.65, 2.66]}, "guest_Voronoi_volume_A3": 11.4, "largest_move_of_the_host_A": 0.2, "guest_Bader_charge_e": -0.58, "segregation_energy_eV": -0.79}}, {"form": "in place of Cu, 1.6 Å from the plane", "such_places_per_nm2": 4.17, "r²SCAN": {"site_without_the_guest": {"neighbours": "10 Cu at a mean 2.51 Å and 2 Al at a mean 3.52 Å", "Voronoi_volume_A3": 12.9}, "guest_to_neighbours_A": {"Cu": [2.27, 2.4, 2.45, 2.47, 2.48, 2.49, 2.54, 2.57, 2.58, 2.58]}, "guest_Voronoi_volume_A3": 12.3, "largest_move_of_the_host_A": 0.15, "guest_Bader_charge_e": -0.59, "segregation_energy_eV": -0.56}}, {"form": "in place of Cu, 1.5 Å from the plane", "such_places_per_nm2": 4.17, "r²SCAN": {"site_without_the_guest": {"neighbours": "10 Cu at a mean 2.55 Å and 1 Al at a mean 2.68 Å", "Voronoi_volume_A3": 12.6}, "guest_to_neighbours_A": {"Cu": [2.35, 2.47, 2.49, 2.55, 2.57, 2.58, 2.59, 2.6, 2.66, 2.82], "Al": [2.64]}, "guest_Voronoi_volume_A3": 12.7, "largest_move_of_the_host_A": 0.13, "guest_Bader_charge_e": -0.87, "segregation_energy_eV": -0.43}}, {"form": "in place of Cu, 1.4 Å from the plane", "such_places_per_nm2": 4.17, "r²SCAN": {"site_without_the_guest": {"neighbours": "10 Cu at a mean 2.56 Å, 1 Al at a mean 2.92 Å and 3 O at a mean 3.74 Å", "Voronoi_volume_A3": 13.3}, "guest_off_that_site_A": 0.32, "guest_to_neighbours_A": {"Cu": [2.32, 2.42, 2.44, 2.45, 2.48, 2.52, 2.54, 2.59, 2.64, 2.65], "Al": [3.14]}, "guest_Voronoi_volume_A3": 12.7, "largest_move_of_the_host_A": 0.22, "guest_Bader_charge_e": -0.6, "segregation_energy_eV": -0.32}}, {"form": "in place of Cu, 1.5 Å from the plane (the roomiest site)", "such_places_per_nm2": 1.39, "r²SCAN": {"site_without_the_guest": {"neighbours": "9 Cu at a mean 2.55 Å", "Voronoi_volume_A3": 14.7}, "guest_off_that_site_A": 0.32, "guest_to_neighbours_A": {"Cu": [2.41, 2.41, 2.41, 2.43, 2.44, 2.44, 2.58, 2.58, 2.58]}, "guest_Voronoi_volume_A3": 14.1, "largest_move_of_the_host_A": 0.11, "guest_Bader_charge_e": -0.51, "segregation_energy_eV": -0.31}}, {"form": "on a site of Cu, whose atom it has pushed into a hole, 1.7 Å from the plane", "such_places_per_nm2": 4.17, "r²SCAN": {"site_without_the_guest": {"neighbours": "10 Cu at a mean 2.48 Å", "Voronoi_volume_A3": 11.8}, "guest_off_that_site_A": 0.42, "guest_to_neighbours_A": {"Cu": [2.17, 2.32, 2.34, 2.38, 2.4, 2.49, 2.51, 2.6]}, "guest_Voronoi_volume_A3": 11.6, "largest_move_of_the_host_but_for_the_pushed_atom_A": 0.45, "guest_Bader_charge_e": -0.56, "segregation_energy_eV": -0.02}}, {"form": "in place of Cu, 0.3 Å from the plane, towards the Al2O3 (the tightest site)", "such_places_per_nm2": 1.39, "r²SCAN": {"site_without_the_guest": {"neighbours": "3 O at a mean 2.07 Å, 3 Cu at a mean 2.39 Å and 4 Al at a mean 2.75 Å", "Voronoi_volume_A3": 11.4}, "guest_to_neighbours_A": {"O": [1.7, 1.7, 1.71]}, "guest_Voronoi_volume_A3": 8.8, "largest_move_of_the_host_A": 0.26, "guest_Bader_charge_e": 1.8, "segregation_energy_eV": 0.77}}], "lowest_form": {"segregation_energy_eV": {"r²SCAN": -0.79, "PBEsol": -0.73, "RPBE": -0.71}, "agreement": "The methods agree on the sign. In r²SCAN, PBEsol and RPBE the interface binds the guest. They span 0.08 eV, or 10% of the largest."}, "structure": {"about": "The lowest form at the interface, relaxed in r²SCAN, in Å, from the guest outwards. The interface is normal to z.", "cell": [[8.849, 2.19, 0.0], [-6.321, 6.569, 0.0], [0.0, 0.0, 25.072]], "atoms": "P 0.00 0.00 0.00; Cu -0.70 -0.69 1.92; Cu 1.22 0.59 -1.95; Cu -1.35 0.57 -1.87; Cu 1.20 2.05 0.27; Cu 2.40 -0.15 0.17; Cu -0.07 -1.61 -1.84; Cu -1.37 2.03 0.24; Cu -2.63 -0.21 0.27; Cu 1.13 -2.39 0.30; Cu -1.38 -2.45 0.27; Cu -0.07 2.76 -1.95; Al 1.30 1.33 2.85; Cu 2.45 -1.64 -1.89; O 0.79 -0.20 3.45; Cu -2.60 -1.65 -1.88; O -1.59 0.57 3.48; O -1.04 -1.88 3.48; Al 0.03 -3.08 2.80; Cu 2.47 2.78 -1.89; Cu -0.05 1.30 -3.99; Cu 3.71 0.56 -1.94; Al -3.15 0.25 2.81; Cu -2.57 2.76 -1.93; Cu 1.20 -0.89 -3.97; Cu -1.32 -0.89 -3.95; Cu -3.85 1.93 0.00; O 0.23 2.50 3.53; Cu 3.78 0.60 2.03; Cu -3.85 0.53 -1.96; Cu 0.81 3.78 2.01; Cu 3.68 -2.36 0.22; Cu -1.33 -3.79 -1.90; O 1.55 -2.71 3.54; O 2.84 1.66 3.53; Al -0.62 -0.49 4.76; Cu 2.47 1.31 -3.98; Cu -2.57 1.30 -3.97; Cu 4.94 -0.21 0.12; O 3.39 -0.78 3.51; Cu -0.05 -3.06 -3.94; Al 1.91 -1.21 4.45; Al -1.25 2.06 4.45; Cu -5.11 -0.17 0.12; O -3.63 -1.27 3.50; Cu -3.79 2.99 2.01; O -2.36 3.12 3.51; Cu 1.22 3.50 -3.97; Cu -1.32 3.49 -4.00; Cu 3.73 -0.89 -3.99; Cu 4.96 -1.62 -1.96; Cu 2.47 -3.08 -3.97; Al -2.51 -2.33 4.44; Cu -3.84 -0.90 -3.98; Al 4.46 -1.94 2.79; O -4.21 1.44 3.48; O -0.26 1.04 5.70; O 0.53 -1.55 5.69; Cu -0.04 -0.15 -6.04; Cu -5.14 2.77 -1.90; O -2.12 -0.96 5.69; O 2.31 0.14 5.70; Al 3.82 0.60 4.80; Al 0.65 3.88 4.79; Cu 1.23 2.05 -6.05; O -2.62 1.72 5.70; Cu -1.30 2.04 -6.05; Cu 2.49 -0.15 -6.04; Cu -2.56 -0.15 -6.04; Cu 6.14 -2.35 0.00; Cu 1.23 -2.34 -6.03; Cu -1.30 -2.33 -6.03; Cu -5.11 1.31 -3.99; O 1.81 2.81 5.71; O -0.85 3.42 5.70; Al -3.77 2.80 4.79; Cu -6.40 2.03 0.23; O -1.53 -3.34 5.69; O 2.90 -2.24 5.71; Al 1.28 1.33 6.62; O 6.02 -1.63 3.46; Al -5.65 0.97 4.47; Al 0.02 -3.04 6.61; Al -3.14 0.23 6.62; O -4.68 -0.06 5.71; Al 1.91 -1.22 7.06; Cu -3.82 2.04 -6.04; Al -1.25 2.06 7.06; Cu 6.27 -0.89 -3.99; Cu 3.75 -2.34 -6.05; O 4.97 -0.48 5.70; Al -2.51 -2.32 7.06; Cu 5.02 -0.14 -6.05; O -6.78 2.00 3.54; Cu -5.10 -0.15 -6.04; O 0.87 -0.03 7.92; O -5.27 2.33 5.71; O -1.76 0.56 7.92; Al 4.44 -1.95 6.62; Cu 1.25 0.59 -8.09; O -0.96 -2.01 7.91; Cu -1.28 0.59 -8.12; Cu -0.02 -1.60 -8.09; O 0.30 2.37 7.93; O 1.40 -2.72 7.92; O 2.66 1.66 7.93; Cu -0.03 2.78 -8.12; Cu 2.50 -1.61 -8.12; Cu -2.54 -1.60 -8.12; O 3.47 -0.91 7.93; O -3.55 -1.13 7.92; O -2.29 3.25 7.93; Cu 2.50 2.79 -8.12; Cu -2.55 2.77 -8.12; Cu -3.82 0.58 -8.09; Cu 3.77 0.59 -8.12; Al -0.62 -0.49 8.96; Cu -6.36 2.05 -6.03; O -4.12 1.27 7.92; Cu 6.28 -2.34 -6.05; Cu -1.29 -3.79 -8.09; Al -5.67 0.97 7.07; Al 1.28 1.32 9.20; Cu 5.03 -1.59 -8.09; Al 0.01 -3.05 9.18; Al -3.15 0.24 9.20; Al 3.81 0.60 8.97; Al 0.65 3.88 8.96; Cu -5.07 2.77 -8.09; O 5.83 -1.63 7.92; Al -3.78 2.80 8.96; O -0.16 0.87 10.13; O 0.34 -1.57 10.11; Cu 0.04 1.32 -10.15; Cu 1.24 -0.84 -10.15; Cu -1.26 -0.84 -10.19; O -2.04 -0.77 10.15; Al 4.44 -1.95 9.20; O 2.39 0.30 10.12; Cu -2.56 1.29 -10.16; Cu 0.00 -3.05 -10.11; Cu 2.53 1.34 -10.18; O -6.72 2.16 7.92; O 1.60 2.79 10.15; O -2.83 1.72 10.13; O -0.77 3.60 10.13; O -1.43 -3.50 10.11; Cu -1.29 3.56 -10.15; O 3.01 -2.41 10.15; Cu 1.23 3.52 -10.20; Cu 3.77 -0.87 -10.18; Cu -3.78 -0.88 -10.18; Al 1.90 -1.23 10.67; Al -1.25 2.06 10.67; Cu 2.54 -3.08 -10.19; O -4.60 -0.21 10.12; O 4.78 -0.47 10.12; Al -2.50 -2.32 10.67; Cu -5.04 1.33 -10.15; O -5.20 2.50 10.11; Cu 6.31 -0.89 -10.15; Al -5.68 0.98 10.67; Cu -1.25 2.06 -12.00; Cu 0.02 -0.09 -12.33; Cu 1.25 -2.28 -12.12; Cu -1.27 -2.36 -12.12; Cu 2.53 -0.11 -12.18; Cu 1.29 2.12 -12.33; Cu -2.48 -0.17 -12.33; Cu -3.75 2.03 -12.33; Cu 3.75 -2.33 -12.33; Cu -5.02 -0.13 -12.18; Cu 5.06 -0.15 -12.18; Cu -6.26 2.07 -12.12; Cu 6.29 -2.33 -12.33"}, "run_times": ["relaxations with the learned potential PET-MAD, which propose the guest's sites, 2 runs (108 to 175 atoms): 177 to 642 s each on 16 vCPUs (AMD EPYC, Intel Xeon).", "r²SCAN relaxation, 5 runs (108 to 175 atoms): 102 to 354 s each on 8 vCPUs (AMD EPYC, Intel Xeon).", "r²SCAN single point, with a search for lower electronic states, in the DFT code (108 atoms): 44 s on one H200.", "r²SCAN single point, with a search for lower electronic states, in the DFT code, 9 runs (108 to 176 atoms): 826 to 1,998 s each on 16 vCPUs (AMD EPYC, AMD EPYC 9755, Intel Xeon).", "PBEsol stresses of the perfect crystal, for its lattice, in the DFT code (1 atoms): 4 s on 16 vCPUs (AMD EPYC).", "PBEsol single point, with a search for lower electronic states, in the DFT code, 2 runs (108 to 175 atoms): 484 to 963 s each on 16 vCPUs (Intel Xeon).", "PBEsol single point, with a search for lower electronic states, in the DFT code, 2 runs (108 to 175 atoms): 24 to 36 s each on one H200.", "RPBE stresses of the perfect crystal, for its lattice, in the DFT code (1 atoms): 5 s on 16 vCPUs (AMD EPYC).", "RPBE single point, with a search for lower electronic states, in the DFT code, 2 runs (108 to 175 atoms): 389 to 797 s each on 16 vCPUs (Intel Xeon, Intel Xeon 6975P-C).", "RPBE single point, with a search for lower electronic states, in the DFT code, 2 runs (108 to 175 atoms): 30 to 33 s each on one H200.", "r²SCAN relaxation, 8 runs (175 to 176 atoms): 222 to 737 s each on 16 vCPUs (AMD EPYC, AMD EPYC 9755, Intel Xeon)."]}